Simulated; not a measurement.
{"material": "HfO2 with Tb on 12.5% of the cation sites and compensating vacancies on 3.12% of the O sites, stress-free", "series": ["HfO2 with 4 X on cation sites and 2 anion vacancies, in a cell of 32 formula units, stress-free: the element X changes", "Fluorite oxides with 4 Tb on cation sites and 2 anion vacancies, in a cell of 32 formula units, stress-free: the host changes", "HfO2 with 2n Tb on cation sites and n anion vacancies, in a cell of 32 formula units, stress-free: the number n changes"], "method": "Plane-wave PAW DFT in our DFT code, with static nuclei, in a neutral periodic cell of 32 formula units, Hf28Tb4O62. Structures were searched with the learned potential PET-MAD, which also proposed the steps, and relaxed on r²SCAN+rVV10's forces at the k-point (¼, ¼, ¼). Values in r²SCAN, PBEsol and LDA are each relaxed again in that functional, on its own lattice, and HSE06's are single points on the r²SCAN+rVV10 structures. Energies, gaps and charges are taken on four k-points that include Γ, after a search for lower electronic states, which also tries spin in the main method, and in the others if the gap is narrow. A gap is between the last filled and the first empty level there, a defect's included. The smooth cutoff is centred at 570 eV, or 510 eV in HSE06. The cell's edges are free and its angles held. The polar phase's long axis is a, its polar and spacer layers alternate along b, and its polar axis is c. Space groups are those of the pure oxides. The starting state was tested for a plateau by relaxing its atoms further, towards 0.001 eV/Å, and then its cell if they moved, and any fall of over 0.5 meV per formula unit was kept. The reversed states and any minimum on a route weren't tested so. The cations are in one fixed quasi-random arrangement. The 4f shell of Tb is held in the core. Coordinations are Hoppe's effective ones, with their weighted bond lengths. The dopants' and vacancies' sites aren't searched again in the reversed state, so it can differ in energy. Uniform reversal is a climbing elastic band on which the rows of anions along c are held in step, as is the ions' net shift along a and b. The atoms are otherwise free. A barrier is its top over the starting state. That top wasn't tested for a second unstable direction, so a lower way may lie beside it. The polarisation is half the charge that a reversal moves along c, by Berry phases. Those phases, and the images' and the reversed state's energies, are at (¼, ¼, ¼). The steepest slope is the field along c at which the band's own path would run downhill throughout. Nothing is relaxed in a field, so it only estimates the intrinsic coercive field. Real films switch by nuclei and moving walls, at lower fields. The free path holds no atoms, and its barrier depends on the cell's size. It was searched with PET-MAD, on which its way between the saddles rests. The other methods have only the saddle that is highest in the main one.", "known_errors": ["The checks against measurements give mean differences, for r²SCAN+rVV10 unless another method is named. Our marks were set beforehand. A value's is in brackets, and changes between compositions or stresses have to be within 50% of their size, with 80% going the right way.", "The polarisation by the tetragonal route, against spontaneous ones inferred from Y-doped HfO2 films: 12% off on 3 values (mark 20%). This met our marks.", "That polarisation, against √3 times the remanent one of (111) HfO2 films with Ce, Y or Zr: 2.1 times as large on 5 values (mark 20%); the changes are 46% off; 2 of 2 go the right way. This missed our marks. A remanent value counts only the part of a film that is polar and switches.", "The steepest slope of a uniform reversal's energy against its polarisation, on the route where it's least, against the coercive fields along c of (111) HfO2 films with Ce, Y or Zr: 7.7 times as large on 5 values (mark 50%). This missed our marks. Films switch by nuclei and moving walls.", "Barriers have no measured values. Other dopants weren't checked, nor the effects of vacancies or strain.", "VASP's r²SCAN+rVV10 differs by 4% on 22 barriers (of 74 meV per formula unit on average).", "In undoped crystals, on 24 barriers (of 106 meV per formula unit on average), the differences from the RPA are 5% for r²SCAN+rVV10, 7% for r²SCAN, 5% for PBEsol, 9% for LDA and 12% for HSE06.", "The free path is searched twice, the second time harder, and the lower sound one is kept. ", "Our DFT code warns that the Berry phases' mesh is coarse, but 2×2×4 k-points changed 15 polarisations by 0.3% at most.", "Another quasi-random arrangement of the dopants changed 48 uniform barriers by 11% on average, and 37 meV per formula unit at most."], "doubts": ["Some of these results are doubtful; see the notes after them."], "starting_state": {"r²SCAN+rVV10": {"a_b_c_A": [5.251, 5.062, 5.114], "volume_per_cation_site_A3": 33.99, "by_element": {"Tb": {"coordination": 6.8, "bond_A": 2.306, "bader_charge_e": 2.2}, "Hf": {"coordination": 6.5, "bond_A": 2.125, "bader_charge_e": 2.72}, "O": {"coordination": 3.3, "bond_A": 2.138, "bader_charge_e": -1.37}}, "mean_anion_shifts_from_fluorite_A": {"tetragonal_along_a": 0.31, "polar_along_c": 0.243, "antipolar_along_c": 0.241}}, "gap_eV": {"r²SCAN+rVV10": 4.25, "HSE06": 5.39}}, "uniform_reversal": {"by the tetragonal structure": {"motion": "The threefold oxygens go back through their fluorite sites, and the same layers end polar.", "barrier_meV_per_formula_unit": {"r²SCAN+rVV10": 42.1, "r²SCAN": 44.1, "PBEsol": 38.7, "HSE06": 39.8}, "polarisation_uC_per_cm2": {"r²SCAN+rVV10": 37.2, "r²SCAN": 36.3, "PBEsol": 37.6}, "steepest_slope_as_a_field_there_and_back_MV_per_cm": {"r²SCAN+rVV10": [9.7, 2.2], "r²SCAN": [10.3, 2.7], "PBEsol": [9.0, 2.3]}, "reversed_state's_energy_meV_per_formula_unit": {"r²SCAN+rVV10": 38.5, "r²SCAN": 38.6}, "r²SCAN+rVV10": {"band": "It began as a straight one by the undistorted tetragonal structure, since a band by way of the relaxed tetragonal minimum was higher.", "anions'_mean_travel_against_the_cations_A": 0.409, "effective_charge_of_an_anion_over_that_travel_e": -1.99, "images": {"charge_switched_uC_per_cm2": [0.0, 4.4, 9.5, 15.3, 21.2, 25.7, 33.4, 40.7, 48.2, 56.1, 63.1, 69.3, 74.4], "energy_meV_per_formula_unit": [0.0, 4.0, 13.8, 24.9, 31.6, 32.9, 30.1, 28.6, 33.1, 39.6, 41.9, 40.4, 38.5], "largest_force_left_eV_per_A": 0.08}}, "top": {"r²SCAN+rVV10": {"a_b_c_A": [5.211, 5.095, 5.1], "volume_per_cation_site_A3": 33.85, "by_element": {"Tb": {"coordination": 7.1, "bond_A": 2.306, "bader_charge_e": 2.21}, "Hf": {"coordination": 6.5, "bond_A": 2.129, "bader_charge_e": 2.73}, "O": {"coordination": 3.3, "bond_A": 2.144, "bader_charge_e": -1.38}}, "mean_anion_shifts_from_fluorite_A": {"tetragonal_along_a": 0.247, "polar_along_c": -0.1, "antipolar_along_c": -0.094}}, "gap_eV": {"r²SCAN+rVV10": 4.45, "HSE06": 5.59}}}, "with the layers changing roles": {"motion": "The spacer layers turn polar as the polar ones turn into spacers. Halfway is the Pbcn structure, or the tetragonal one where the antipolar shift vanishes.", "barrier_meV_per_formula_unit": {"r²SCAN+rVV10": 50.4, "r²SCAN": 49.6, "PBEsol": 47.3, "LDA": 47.8, "HSE06": 46.9}, "polarisation_uC_per_cm2": {"r²SCAN+rVV10": 43.0, "r²SCAN": 41.3, "PBEsol": 42.4, "LDA": 43.3}, "steepest_slope_as_a_field_there_and_back_MV_per_cm": {"r²SCAN+rVV10": [9.7, 2.9], "r²SCAN": [10.1, 3.0], "PBEsol": [9.0, 2.4], "LDA": [8.3, 2.9]}, "reversed_state's_energy_meV_per_formula_unit": {"r²SCAN+rVV10": 43.5, "r²SCAN": 42.1, "PBEsol": 42.7, "LDA": 45.9}, "antipolar_shift_near_halfway_A": {"r²SCAN+rVV10": 0.03, "r²SCAN": 0.04, "PBEsol": 0.03, "LDA": 0.02}, "r²SCAN+rVV10": {"anions'_mean_travel_against_the_cations_A": 0.481, "effective_charge_of_an_anion_over_that_travel_e": -1.96, "images": {"charge_switched_uC_per_cm2": [0.0, 3.1, 6.7, 11.1, 16.5, 24.7, 38.2, 39.8, 49.2, 58.3, 66.9, 70.9, 76.2, 81.3, 86.1], "energy_meV_per_formula_unit": [0.0, 1.8, 7.0, 15.6, 26.1, 35.1, 37.0, 36.4, 41.3, 47.8, 50.2, 50.2, 48.4, 45.2, 43.5], "largest_force_left_eV_per_A": 0.06}}, "top": {"r²SCAN+rVV10": {"a_b_c_A": [5.228, 5.101, 5.1], "volume_per_cation_site_A3": 34.0, "by_element": {"Tb": {"coordination": 6.8, "bond_A": 2.307, "bader_charge_e": 2.2}, "Hf": {"coordination": 6.4, "bond_A": 2.124, "bader_charge_e": 2.73}, "O": {"coordination": 3.3, "bond_A": 2.14, "bader_charge_e": -1.37}}, "mean_anion_shifts_from_fluorite_A": {"tetragonal_along_a": 0.268, "polar_along_c": -0.123, "antipolar_along_c": 0.132}}, "gap_eV": {"r²SCAN+rVV10": 4.41, "HSE06": 5.54}}}, "across the cation planes": {"motion": "The threefold oxygens go on through a plane of cations, by the Pbcm structure. That moves charge the opposite way to the other two routes.", "barrier_meV_per_formula_unit": {"r²SCAN+rVV10": 179.5, "r²SCAN": 188.2, "PBEsol": 175.2, "LDA": 175.7, "HSE06": 202.9}, "polarisation_uC_per_cm2": {"r²SCAN+rVV10": 69.5, "r²SCAN": 70.0, "PBEsol": 69.5, "LDA": 70.4}, "steepest_slope_as_a_field_there_and_back_MV_per_cm": {"r²SCAN+rVV10": [21.3, 30.3], "r²SCAN": [23.1, 30.9], "PBEsol": [22.5, 29.2], "LDA": [23.1, 29.5]}, "reversed_state's_energy_meV_per_formula_unit": {"r²SCAN+rVV10": 25.3, "r²SCAN": 25.9, "PBEsol": 23.1, "LDA": 23.0}, "r²SCAN+rVV10": {"anions'_mean_travel_against_the_cations_A": 0.755, "effective_charge_of_an_anion_over_that_travel_e": -2.02, "images": {"charge_switched_uC_per_cm2": [0.0, 6.8, 16.1, 29.6, 46.8, 66.6, 90.6, 111.0, 122.1, 130.7, 139.1], "energy_meV_per_formula_unit": [0.0, 9.1, 45.2, 103.3, 159.2, 179.4, 159.5, 123.6, 99.5, 47.4, 25.3], "largest_force_left_eV_per_A": 0.08}}, "top": {"r²SCAN+rVV10": {"a_b_c_A": [5.276, 5.005, 5.067], "volume_per_cation_site_A3": 33.45, "by_element": {"Tb": {"coordination": 6.6, "bond_A": 2.303, "bader_charge_e": 2.2}, "Hf": {"coordination": 6.2, "bond_A": 2.115, "bader_charge_e": 2.71}, "O": {"coordination": 3.1, "bond_A": 2.12, "bader_charge_e": -1.36}}, "mean_anion_shifts_from_fluorite_A": {"tetragonal_along_a": 0.343, "polar_along_c": 0.601, "antipolar_along_c": 0.599}}, "gap_eV": {"r²SCAN+rVV10": 3.78, "HSE06": 4.86}}}}, "easiest_uniform_route": {"r²SCAN+rVV10": "by the tetragonal structure", "r²SCAN": "by the tetragonal structure", "PBEsol": "by the tetragonal structure", "HSE06": "by the tetragonal structure"}, "lowest_free_path_found": {"search": "PET-MAD relaxed 14 paths, towards 3 reversed states. The one that was kept, by its r²SCAN+rVV10 top, began as the route by the tetragonal structure, taken as a moving front. It has 2 high summits in PET-MAD, of which r²SCAN+rVV10 refined 1.", "barrier_meV_per_formula_unit": {"r²SCAN+rVV10": 38.7, "r²SCAN": 39.0, "PBEsol": 35.6, "HSE06": 36.1}, "note": "Its rows of oxygen are in step at its top, as at a saddle of uniform reversal, though a single atom can lead the motion there. That top is lower than the bands above found.", "r²SCAN+rVV10": {"barrier_eV_per_cell": 1.24, "rows_of_oxygen_at_the_top": {"under a fifth of the way": 0, "on their way": 1, "over four fifths of the way": 7}}, "top": {"r²SCAN+rVV10": {"a_b_c_A": [5.228, 5.087, 5.107], "volume_per_cation_site_A3": 33.96, "by_element": {"Tb": {"coordination": 6.9, "bond_A": 2.3, "bader_charge_e": 2.21}, "Hf": {"coordination": 6.5, "bond_A": 2.127, "bader_charge_e": 2.73}, "O": {"coordination": 3.3, "bond_A": 2.142, "bader_charge_e": -1.37}}, "mean_anion_shifts_from_fluorite_A": {"tetragonal_along_a": 0.27, "polar_along_c": -0.148, "antipolar_along_c": -0.14}}, "gap_eV": {"r²SCAN+rVV10": 4.45, "HSE06": 5.59}}}, "changes": {"from": "HfO2, stress-free", "the barrier to uniform reversal by the tetragonal structure, in meV per formula unit": {"r²SCAN+rVV10": -43.5, "r²SCAN": -40.5, "PBEsol": -41.1, "HSE06": -40.4, "methods_agree_on_the_sign": "yes among these, but there is no value in LDA"}, "the barrier to uniform reversal with the layers changing roles, in meV per formula unit": "Not compared, as the two cases' bands pass by different structures halfway.", "the barrier to uniform reversal across the cation planes, in meV per formula unit": {"r²SCAN+rVV10": 11.8, "r²SCAN": 6.2, "PBEsol": 4.7, "LDA": 9.5, "HSE06": 2.8, "methods_agree_on_the_sign": "yes"}, "the barrier on the lowest free path found, in meV per formula unit": {"methods_agree_on_the_sign": "yes among these, but there is no value in LDA", "note": "The two paths lead to different reversed states, by different routes, which the methods can rank differently. The two paths differ in kind, as only one has its rows in step at its top."}, "the polarisation that reverses by the tetragonal structure, in μC/cm²": {"r²SCAN+rVV10": -16.7, "r²SCAN": -15.9, "PBEsol": -16.8, "methods_agree_on_the_sign": "yes among these, but there is no value in LDA"}, "the polarisation that reverses across the cation planes, in μC/cm²": {"r²SCAN+rVV10": 1.3, "r²SCAN": 0.7, "PBEsol": 1.8, "LDA": 3.0, "methods_agree_on_the_sign": "yes"}}, "r²SCAN+rVV10_structure_at_the_top_by_the_tetragonal_structure": {"cell_A": [[10.422, 0.0, 0.0], [0.0, 10.19, 0.0], [0.0, 0.0, 10.2]], "fractional_positions": {"Tb": "0.9868 0.0062 0.0217; 0.2522 0.5103 0.2763; 0.4979 0.4992 0.5155; 0.4958 0.7554 0.7665", "Hf": "0.9956 0.0039 0.5248; 0.0118 0.2519 0.2769; 0.0020 0.2580 0.7703; 0.9925 0.5109 0.0263; 0.9894 0.5074 0.5269; 0.0180 0.7500 0.2747; 0.0070 0.7397 0.7782; 0.2383 0.0055 0.2633; 0.2495 0.9996 0.7734; 0.2325 0.2415 0.0029; 0.2421 0.2427 0.5232; 0.2571 0.5077 0.7747; 0.2508 0.7566 0.0221; 0.2389 0.7405 0.5319; 0.4917 0.0093 0.0238; 0.4985 0.0164 0.5374; 0.5140 0.2356 0.2771; 0.4977 0.2552 0.7795; 0.5180 0.5066 0.0072; 0.5168 0.7339 0.2513; 0.7667 0.0106 0.2805; 0.7647 0.0068 0.7671; 0.7349 0.2467 0.0308; 0.7406 0.2480 0.5300; 0.7676 0.5138 0.2752; 0.7583 0.5110 0.7736; 0.7415 0.7639 0.0083; 0.7346 0.7479 0.5169", "O": "0.1383 0.1336 0.1455; 0.1062 0.1149 0.3923; 0.1461 0.1093 0.6400; 0.1093 0.1290 0.8874; 0.1116 0.3776 0.1267; 0.1575 0.3509 0.3840; 0.0862 0.3543 0.6182; 0.1551 0.3647 0.8694; 0.1439 0.6376 0.1423; 0.1109 0.6234 0.4048; 0.1321 0.6087 0.6517; 0.1126 0.6190 0.8987; 0.1116 0.8785 0.1437; 0.1738 0.8676 0.3896; 0.0860 0.8575 0.6317; 0.1481 0.8638 0.8826; 0.3846 0.1456 0.1441; 0.3629 0.0936 0.4019; 0.3952 0.1311 0.6566; 0.3507 0.1239 0.8953; 0.4018 0.3648 0.3644; 0.3392 0.3717 0.6440; 0.3964 0.3746 0.9099; 0.4062 0.6005 0.1415; 0.3712 0.6761 0.3902; 0.3709 0.6247 0.6429; 0.3588 0.6241 0.9014; 0.3585 0.8715 0.1746; 0.3419 0.8885 0.6303; 0.3841 0.8844 0.9100; 0.6383 0.1068 0.1523; 0.6149 0.1184 0.4069; 0.6396 0.1135 0.6519; 0.5947 0.1375 0.9088; 0.5744 0.3542 0.1282; 0.6685 0.3608 0.3761; 0.5975 0.3536 0.6407; 0.6549 0.3796 0.8884; 0.6546 0.6185 0.1370; 0.6228 0.6188 0.3820; 0.6480 0.6180 0.6408; 0.6200 0.6266 0.8913; 0.5810 0.8481 0.0998; 0.6472 0.8657 0.3563; 0.5882 0.8597 0.6015; 0.6494 0.8885 0.8725; 0.8807 0.1515 0.1531; 0.8630 0.1457 0.4013; 0.8958 0.1369 0.6463; 0.8461 0.1456 0.8909; 0.8353 0.4014 0.1155; 0.9203 0.4069 0.3646; 0.8412 0.3945 0.6229; 0.9137 0.4009 0.8697; 0.9029 0.6400 0.1504; 0.8655 0.6468 0.3961; 0.8897 0.6411 0.6455; 0.8622 0.6353 0.8984; 0.8294 0.8930 0.1278; 0.9222 0.9032 0.3634; 0.8320 0.9027 0.6051; 0.8944 0.8807 0.8642"}}, "notes_on_the_results": {"doubts": ["In LDA, the reversed state of the route by the tetragonal structure relaxed to a structure nearer to the tetragonal phase. It ended 0.27 Å rms from the pure tetragonal phase, with 1 atom over 0.7 Å from its sites, and 17% of the way to the monoclinic phase.", "In LDA no saddle was found near the free path's top, so it has no value there."]}, "run_times": ["tighter r²SCAN+rVV10 relaxations of the phases in our DFT code, 12 runs (94 atoms): 61 to 110 s each on 8 vCPUs (AMD EPYC 9755).", "one route's r²SCAN+rVV10 relaxations and elastic bands in our DFT code, with starts and steps from PET-MAD, 4 runs (94 atoms): 935 to 2,492 s each on 8 vCPUs (AMD EPYC 9755).", "a search for paths with PET-MAD, and its r²SCAN+rVV10 saddles in our DFT code, 2 runs (94 atoms): 997 to 1,830 s each on 16 vCPUs (AMD EPYC 9755, Intel Xeon 6975P-C).", "r²SCAN+rVV10 single points in our DFT code, with a search for lower electronic states and Bader charges (94 atoms): 2,102 s on 8 vCPUs (AMD EPYC 9755).", "the phases, bands and saddle relaxed again in r²SCAN, in our DFT code, with steps from PET-MAD (94 atoms): 2,399 s on 8 vCPUs (AMD EPYC 9755).", "tighter r²SCAN relaxations of the phases in our DFT code (94 atoms): 247 s on 8 vCPUs (AMD EPYC 9755).", "r²SCAN single points in our DFT code, with a search for lower electronic states (94 atoms): 865 s on 8 vCPUs (AMD EPYC 9755).", "the phases, bands and saddle relaxed again in PBEsol, in our DFT code, with steps from PET-MAD (94 atoms): 2,360 s on 8 vCPUs (Intel Xeon Platinum 8488C).", "tighter PBEsol relaxations of the phases in our DFT code (94 atoms): 219 s on 8 vCPUs (AMD EPYC 9755).", "PBEsol single points in our DFT code, with a search for lower electronic states (94 atoms): 592 s on 8 vCPUs (AMD EPYC 9755).", "the phases, bands and saddle relaxed again in LDA, in our DFT code, with steps from PET-MAD (94 atoms): 1,615 s on 8 vCPUs (AMD EPYC 9755).", "tighter LDA relaxations of the phases in our DFT code (94 atoms): 218 s on 8 vCPUs (AMD EPYC 9755).", "LDA single points in our DFT code, with a search for lower electronic states (94 atoms): 450 s on 8 vCPUs (AMD EPYC 9755).", "HSE06 single points in our DFT code, with a search for lower electronic states, 2 runs (94 atoms): 15 to 79 s each on one H100.", "r²SCAN+rVV10 single points in our DFT code, with a search for lower electronic states and Berry phases (94 atoms): 3,063 s on 8 vCPUs (AMD EPYC 9755).", "r²SCAN single points in our DFT code, with a search for lower electronic states and Berry phases (94 atoms): 2,583 s on 8 vCPUs (AMD EPYC 9755).", "PBEsol single points in our DFT code, with a search for lower electronic states and Berry phases (94 atoms): 1,871 s on 8 vCPUs (AMD EPYC 9755).", "LDA single points in our DFT code, with a search for lower electronic states and Berry phases (94 atoms): 1,057 s on 8 vCPUs (AMD EPYC 9755).", "r²SCAN+rVV10 single points in our DFT code, with a search for lower electronic states, 2 runs (94 atoms): 273 to 288 s each on 8 vCPUs (AMD EPYC 9755)."]}